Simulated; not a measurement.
{"formula": "Bi7O5F11", "space_group": "C2", "property": "infrared spectrum", "method": {"name": "r²SCAN, from the harmonic vibrations at Γ and the Born charges", "program": "dft", "known_error": "In our tests of r²SCAN on 200 measured infrared and Raman lines of 41 crystals, half of the frequencies were within 1.6% and nine in ten within 7%, soft ones worst, but no intensity was compared with a measurement."}, "notes": ["By symmetry, the optical modes are 32A + 34B, seen in both Raman and infrared spectra.", "Only a few kinds of bond are examined in naming a mode's motion, so it may also stretch others.", "The lines are at their harmonic, transverse frequencies. Stability away from Γ wasn't calculated. Intensities are areas, averaged over directions and for a mole of the formula as it's written. A relative one has the largest as 100. Brackets give the direction of the field that is absorbed. Only the main shares of the kinetic energy are given.", "r²SCAN can greatly overstate the polar distortion of a salt of Pb or Bi, and the frequencies and the static permittivity may then be well off.", "The values leave out spin–orbit coupling.", "The remaining notes are on the crystal's structure and ground state.", "With spin–orbit coupling a gap in r²SCAN is usually too narrow, so it needn't be nearer the real one than the gap without."], "structure": {"cell": {"a": 13.547, "b": 5.536, "c": 9.178, "beta": 95.73}, "sites": [["Bi", "2a", 0, 0, 0], ["Bi", "4c", 0.0693, 0.6078, 0.7119], ["Bi", "4c", 0.1251, 0.0232, 0.4206], ["Bi", "4c", 0.193, 0.5953, 0.1392], ["O", "2b", 0, 0.8096, 0.5], ["O", "4c", 0.0573, 0.8233, 0.2257], ["O", "4c", 0.107, 0.7295, 0.9499], ["F", "2b", 0, 0.3037, 0.5], ["F", "4c", 0.0578, 0.3321, 0.2169], ["F", "4c", 0.1418, 0.972, 0.6918], ["F", "4c", 0.179, 0.2434, 0.981], ["F", "4c", 0.1894, 0.6587, 0.4643], ["F", "4c", 0.2439, 0.9671, 0.2419]], "relaxed_in": "r²SCAN", "starting_structure": "a measured one from the Crystallography Open Database"}, "values": {"infrared_active_lines": 66, "strongest_line_cm-1": 161, "its_intensity_km_per_mol": 1243, "total_intensity_km_per_mol": 13458, "highest_polar_longitudinal_frequency_cm-1": 617, "lines": [{"frequency_cm-1": 48, "symmetry": "B (⊥ b)", "relative_intensity": 13, "raman_active": true, "kinetic_energy": "Bi 64%, F 34%"}, {"frequency_cm-1": 52, "symmetry": "A (∥ b)", "relative_intensity": 0, "raman_active": true, "kinetic_energy": "Bi 92%"}, {"frequency_cm-1": 55, "symmetry": "B (⊥ b)", "relative_intensity": 14, "raman_active": true, "kinetic_energy": "Bi 92%"}, {"frequency_cm-1": 64, "symmetry": "A (∥ b)", "relative_intensity": 0, "raman_active": true, "kinetic_energy": "Bi 87%"}, {"frequency_cm-1": 67, "symmetry": "B (⊥ b)", "relative_intensity": 18, "raman_active": true, "kinetic_energy": "Bi 66%, F 32%"}, {"frequency_cm-1": 71, "symmetry": "B (⊥ b)", "relative_intensity": 0, "raman_active": true, "kinetic_energy": "Bi 87%"}, {"frequency_cm-1": 75, "symmetry": "A (∥ b)", "relative_intensity": 0, "raman_active": true, "kinetic_energy": "Bi 87%"}, {"frequency_cm-1": 83, "symmetry": "B (⊥ b)", "relative_intensity": 3, "raman_active": true, "kinetic_energy": "Bi 83%"}, {"frequency_cm-1": 85, "symmetry": "A (∥ b)", "relative_intensity": 0, "raman_active": true, "kinetic_energy": "Bi 76%, F 19%"}, {"frequency_cm-1": 92, "symmetry": "B (⊥ b)", "relative_intensity": 4, "raman_active": true, "kinetic_energy": "Bi 88%"}, {"frequency_cm-1": 96, "symmetry": "A (∥ b)", "relative_intensity": 0, "raman_active": true, "kinetic_energy": "Bi 83%, F 15%"}, {"frequency_cm-1": 97, "symmetry": "B (⊥ b)", "relative_intensity": 13, "raman_active": true, "kinetic_energy": "Bi 67%, F 29%"}, {"frequency_cm-1": 109, "symmetry": "A (∥ b)", "relative_intensity": 0, "raman_active": true, "kinetic_energy": "Bi 51%, F 47%"}, {"frequency_cm-1": 115, "symmetry": "B (⊥ b)", "relative_intensity": 3, "raman_active": true, "kinetic_energy": "Bi 53%, F 46%"}, {"frequency_cm-1": 121, "symmetry": "A (∥ b)", "relative_intensity": 2, "raman_active": true, "kinetic_energy": "F 56%, Bi 43%"}, {"frequency_cm-1": 121, "symmetry": "B (⊥ b)", "relative_intensity": 36, "raman_active": true, "kinetic_energy": "F 59%, Bi 39%"}, {"frequency_cm-1": 124, "symmetry": "A (∥ b)", "relative_intensity": 6, "raman_active": true, "kinetic_energy": "F 80%, Bi 16%"}, {"frequency_cm-1": 127, "symmetry": "B (⊥ b)", "relative_intensity": 57, "raman_active": true, "kinetic_energy": "F 75%, Bi 23%"}, {"frequency_cm-1": 131, "symmetry": "B (⊥ b)", "relative_intensity": 53, "raman_active": true, "kinetic_energy": "F 50%, Bi 41%"}, {"frequency_cm-1": 134, "symmetry": "A (∥ b)", "relative_intensity": 0, "raman_active": true, "kinetic_energy": "Bi 68%, F 27%"}, {"frequency_cm-1": 143, "symmetry": "A (∥ b)", "relative_intensity": 0, "raman_active": true, "kinetic_energy": "Bi 52%, F 47%"}, {"frequency_cm-1": 143, "symmetry": "B (⊥ b)", "relative_intensity": 44, "raman_active": true, "kinetic_energy": "F 66%, Bi 23%", "motion": "stretches Bi–F"}, {"frequency_cm-1": 148, "symmetry": "A (∥ b)", "relative_intensity": 2, "raman_active": true, "kinetic_energy": "Bi 54%, F 43%"}, {"frequency_cm-1": 150, "symmetry": "B (⊥ b)", "relative_intensity": 25, "raman_active": true, "kinetic_energy": "F 72%, Bi 17%"}, {"frequency_cm-1": 153, "symmetry": "A (∥ b)", "relative_intensity": 76, "raman_active": true, "kinetic_energy": "F 82%", "motion": "stretches Bi–F"}, {"frequency_cm-1": 155, "symmetry": "A (∥ b)", "relative_intensity": 0, "raman_active": true, "kinetic_energy": "Bi 49%, F 45%"}, {"frequency_cm-1": 161, "symmetry": "B (⊥ b)", "relative_intensity": 100, "raman_active": true, "kinetic_energy": "F 54%, Bi 24%, O 22%", "motion": "stretches Bi–F"}, {"frequency_cm-1": 168, "symmetry": "B (⊥ b)", "relative_intensity": 18, "raman_active": true, "kinetic_energy": "F 71%, Bi 25%"}, {"frequency_cm-1": 170, "symmetry": "B (⊥ b)", "relative_intensity": 18, "raman_active": true, "kinetic_energy": "Bi 59%, F 38%"}, {"frequency_cm-1": 171, "symmetry": "A (∥ b)", "relative_intensity": 29, "raman_active": true, "kinetic_energy": "F 51%, Bi 42%"}, {"frequency_cm-1": 184, "symmetry": "B (⊥ b)", "relative_intensity": 12, "raman_active": true, "kinetic_energy": "F 82%, Bi 15%"}, {"frequency_cm-1": 185, "symmetry": "A (∥ b)", "relative_intensity": 3, "raman_active": true, "kinetic_energy": "F 88%"}, {"frequency_cm-1": 189, "symmetry": "B (⊥ b)", "relative_intensity": 39, "raman_active": true, "kinetic_energy": "F 77%"}, {"frequency_cm-1": 190, "symmetry": "A (∥ b)", "relative_intensity": 3, "raman_active": true, "kinetic_energy": "F 69%, Bi 28%"}, {"frequency_cm-1": 194, "symmetry": "B (⊥ b)", "relative_intensity": 2, "raman_active": true, "kinetic_energy": "F 71%, O 17%"}, {"frequency_cm-1": 199, "symmetry": "A (∥ b)", "relative_intensity": 16, "raman_active": true, "kinetic_energy": "F 81%, Bi 16%", "motion": "stretches Bi–F"}, {"frequency_cm-1": 209, "symmetry": "A (∥ b)", "relative_intensity": 15, "raman_active": true, "kinetic_energy": "F 75%", "motion": "stretches Bi–F"}, {"frequency_cm-1": 213, "symmetry": "A (∥ b)", "relative_intensity": 42, "raman_active": true, "kinetic_energy": "F 84%", "motion": "stretches Bi–F"}, {"frequency_cm-1": 214, "symmetry": "B (⊥ b)", "relative_intensity": 23, "raman_active": true, "kinetic_energy": "F 90%", "motion": "stretches Bi–F"}, {"frequency_cm-1": 219, "symmetry": "B (⊥ b)", "relative_intensity": 0, "raman_active": true, "kinetic_energy": "F 91%", "motion": "stretches Bi–F"}, {"frequency_cm-1": 228, "symmetry": "A (∥ b)", "relative_intensity": 2, "raman_active": true, "kinetic_energy": "F 82%", "motion": "stretches Bi–F"}, {"frequency_cm-1": 230, "symmetry": "B (⊥ b)", "relative_intensity": 6, "raman_active": true, "kinetic_energy": "F 91%", "motion": "stretches Bi–F"}, {"frequency_cm-1": 243, "symmetry": "A (∥ b)", "relative_intensity": 14, "raman_active": true, "kinetic_energy": "F 82%", "motion": "stretches Bi–F"}, {"frequency_cm-1": 246, "symmetry": "B (⊥ b)", "relative_intensity": 52, "raman_active": true, "kinetic_energy": "F 63%, O 32%", "motion": "stretches Bi–F"}, {"frequency_cm-1": 268, "symmetry": "A (∥ b)", "relative_intensity": 0, "raman_active": true, "kinetic_energy": "F 84%", "motion": "stretches Bi–F"}, {"frequency_cm-1": 268, "symmetry": "B (⊥ b)", "relative_intensity": 32, "raman_active": true, "kinetic_energy": "F 66%, O 29%", "motion": "stretches Bi–F"}, {"frequency_cm-1": 282, "symmetry": "A (∥ b)", "relative_intensity": 0, "raman_active": true, "kinetic_energy": "F 90%", "motion": "stretches Bi–F"}, {"frequency_cm-1": 290, "symmetry": "B (⊥ b)", "relative_intensity": 1, "raman_active": true, "kinetic_energy": "F 86%", "motion": "stretches Bi–F"}, {"frequency_cm-1": 300, "symmetry": "A (∥ b)", "relative_intensity": 3, "raman_active": true, "kinetic_energy": "F 55%, O 43%", "motion": "stretches Bi–F"}, {"frequency_cm-1": 309, "symmetry": "B (⊥ b)", "relative_intensity": 32, "raman_active": true, "kinetic_energy": "F 84%", "motion": "stretches Bi–F"}, {"frequency_cm-1": 319, "symmetry": "A (∥ b)", "relative_intensity": 14, "raman_active": true, "kinetic_energy": "F 93%", "motion": "stretches Bi–F"}, {"frequency_cm-1": 333, "symmetry": "A (∥ b)", "relative_intensity": 1, "raman_active": true, "kinetic_energy": "F 91%", "motion": "stretches Bi–F"}, {"frequency_cm-1": 337, "symmetry": "B (⊥ b)", "relative_intensity": 71, "raman_active": true, "kinetic_energy": "O 62%, F 36%", "motion": "stretches Bi–O"}, {"frequency_cm-1": 339, "symmetry": "B (⊥ b)", "relative_intensity": 27, "raman_active": true, "kinetic_energy": "F 77%, O 21%", "motion": "stretches Bi–F"}, {"frequency_cm-1": 366, "symmetry": "A (∥ b)", "relative_intensity": 0, "raman_active": true, "kinetic_energy": "O 72%, F 27%", "motion": "stretches Bi–O"}, {"frequency_cm-1": 385, "symmetry": "B (⊥ b)", "relative_intensity": 3, "raman_active": true, "kinetic_energy": "O 50%, F 48%", "motion": "stretches Bi–F and Bi–O"}, {"frequency_cm-1": 415, "symmetry": "A (∥ b)", "relative_intensity": 0, "raman_active": true, "kinetic_energy": "O 89%", "motion": "stretches Bi–O"}, {"frequency_cm-1": 449, "symmetry": "A (∥ b)", "relative_intensity": 0, "raman_active": true, "kinetic_energy": "O 89%", "motion": "stretches Bi–O"}, {"frequency_cm-1": 449, "symmetry": "B (⊥ b)", "relative_intensity": 5, "raman_active": true, "kinetic_energy": "O 90%", "motion": "stretches Bi–O"}, {"frequency_cm-1": 474, "symmetry": "B (⊥ b)", "relative_intensity": 8, "raman_active": true, "kinetic_energy": "O 94%", "motion": "stretches Bi–O"}, {"frequency_cm-1": 502, "symmetry": "A (∥ b)", "relative_intensity": 32, "raman_active": true, "kinetic_energy": "O 84%", "motion": "stretches Bi–O"}, {"frequency_cm-1": 517, "symmetry": "B (⊥ b)", "relative_intensity": 43, "raman_active": true, "kinetic_energy": "O 79%, F 19%", "motion": "stretches Bi–O"}, {"frequency_cm-1": 531, "symmetry": "B (⊥ b)", "relative_intensity": 18, "raman_active": true, "kinetic_energy": "O 86%", "motion": "stretches Bi–O"}, {"frequency_cm-1": 544, "symmetry": "A (∥ b)", "relative_intensity": 5, "raman_active": true, "kinetic_energy": "O 92%", "motion": "stretches Bi–O"}, {"frequency_cm-1": 592, "symmetry": "A (∥ b)", "relative_intensity": 3, "raman_active": true, "kinetic_energy": "O 94%", "motion": "stretches Bi–O"}, {"frequency_cm-1": 595, "symmetry": "B (⊥ b)", "relative_intensity": 20, "raman_active": true, "kinetic_energy": "O 93%", "motion": "stretches Bi–O"}]}, "ground_state": {"method": "r²SCAN", "program": "dft", "energy_above_hull_meV_per_atom": 0, "magnetic_order": "none"}, "notes_on_the_results": {"notes": ["The Born charges, as means over directions and each element's atoms, are 4.34 for Bi, −2.46 for O and −1.64 for F. A line's dipole needn't follow from the mean Born charges, since their principal values run from −3.70 to −0.87 for O and from −2.61 to −0.69 for F.", "The remaining notes are on the crystal's structure and ground state.", "Without spin–orbit coupling, a wide gap in r²SCAN of an oxide of Bi is typically within about 10% of the measured edge of absorption."]}, "run_times": {"this_property": ["r²SCAN DFPT Γ-point phonons, permittivity and Born charges with their ground state (23 atoms, 30 k-points, further k-points of its own for the field's response): 84 s on 16 vCPUs (AMD EPYC)."]}}